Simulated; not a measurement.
{"formula": "Mn3SnBr8", "space_group": "R-3m", "property": "relaxed structure and formation energy", "method": {"name": "r²SCAN+U+rVV10 (U = 1.7 eV on Mn)", "program": "dft", "known_error": "On oxides and halides with a U in our tests, it missed measured formation enthalpies by 0.03 eV per atom and volumes by 2% on average. Its competing phases and elements may have used any of our builds. Put on one zero, their energies agreed within 0.13 meV per atom in nine of ten, but about one magnetic run in fifty ended in another state."}, "notes": ["A learned potential took the relaxation's first steps, and DFT finished it. No distortion of lower symmetry was looked for, except any that an order of spins or orbitals brings, so the crystal may be unstable against one.", "The values with spin–orbit coupling rest on a further run, with no atom moved and the spins started along c. All the others leave it out.", "The hull is built from a list of measured and predicted phases of these elements, in the same method. Most of those were relaxed by a learned potential and then loosely by DFT, which in a few left the potential's cell as it was.", "The energies of the metals with a U, and of O₂, F₂ and Cl₂, each have a shift that is fitted to measured formation enthalpies.", "A label such as Br1 counts that element's sites, in the structure's order.", "Our list of phases has no other structure of this formula, so none was compared.", "Its gap is called direct or indirect in the zone of the magnetic cell, which is twice as large as the crystal's primitive cell and folds its bands.", "In our tests on five chlorides and bromides, the gap in r²SCAN with a U was up to 1.5 eV too narrow.", "r²SCAN+U+rVV10 can choose the wrong magnetic order, or give one to a crystal that really has none."], "values": {"formation_energy_eV_per_atom": -1.119, "energy_above_hull_meV_per_atom": 33, "band_gap_eV": 2.88, "gap_is_direct": false, "least_direct_gap_eV": 2.99, "density_g_per_cm3": 4.43, "volume_Å3_per_atom": 28.83, "magnetic_order": "antiferromagnetic", "kind_of_order_is_decided_in_this_method": true, "net_moment_μB_per_formula_unit": 0.0, "formation_energy_with_spin_orbit_eV_per_atom": -1.113, "band_gap_with_spin_orbit_eV": 2.86, "dimensions_of_bonding": 2, "is_polar": false, "nearest_neighbours_Å": {"Mn–Br": 2.71, "Sn–Br": 2.92}, "neighbours": {"Mn": "6 Br (4 at 2.71 and 2 at 2.75 Å) [MnBr₆ octahedron, angles 86 to 94°]", "Sn": "6 Br at 2.92 Å [SnBr₆ octahedron, angles 85 to 95°]", "Br1": "3 Mn at 2.75 Å", "Br2": "2 Mn at 2.71 Å and 1 Sn at 2.92 Å"}, "shortest_distances_of_other_pairs_Å": {"Mn–Mn": 3.99, "Mn–Sn": 3.99}, "lowest_mixture_of_other_formulas": [{"formula": "MnBr2", "space_group": "P-3m1", "share_of_atoms": 0.75, "formation_energy_eV_per_atom": -1.259, "structure_is_from": "the Materials Project"}, {"formula": "SnBr2", "space_group": "Pnma", "share_of_atoms": 0.25, "formation_energy_eV_per_atom": -0.832, "structure_is_from": "the Materials Project"}], "energy_above_that_mixture_meV_per_atom": 33}, "structure": {"cell": {"a": 7.987, "c": 18.785}, "sites": [["Mn", "9d", 0.5, 0, 0.5], ["Sn", "3b", 0, 0, 0.5], ["Br", "6c", 0, 0, 0.2466], ["Br", "18h", 0.154, 0.846, 0.0842]], "relaxed_in": "r²SCAN+U+rVV10 (U = 1.7 eV on Mn)", "before_relaxation": {"source": "a calculated one from the Alexandria database", "space_group": "C2/m", "cell": {"a": 13.954, "b": 8.058, "c": 8.426, "beta": 124.31}, "sites": [["Mn", "2a", 0, 0, 0], ["Mn", "4e", 0.25, 0.25, 0], ["Sn", "2b", 0, 0.5, 0], ["Br", "4i", 0.2393, 0, 0.2131], ["Br", "4i", 0.2444, 0, 0.7779], ["Br", "8j", 0.0144, 0.2299, 0.7779]]}}, "notes_on_the_results": {"notes": ["The crystal's relaxation began in space group C2/m with 12 atoms in the primitive cell, and ended within 0.03 Å of the higher symmetry of space group R-3m.", "Through its 6 Br, Mn shares edges with 4 Mn and 2 Sn. Through its 6 Br, Sn shares edges with 6 Mn.", "The strongest bonds, judged by their lengths, form layers, and the shortest contact between those is Br–Br at 3.82 Å.", "The formation energy is relative to Mn's fitted energy, grey Sn and solid Br₂.", "Occupations of the d shells' natural orbitals, out of 1 for each spin, with U = 1.7 eV on Mn: Mn, majority 1.00 × 5 and minority 0.10, 0.09, 0.03, 0.02 × 2."]}, "run_times": {"relaxation_and_ground_state": ["The learned potential PET-OMat, first guess at the structure, which DFT may not use (12 atoms): 14 s on 4 vCPUs (Intel Xeon).", "r²SCAN+U+rVV10 single point, 5 runs (12 atoms, spin-polarised): from 9 s (32 k-points, light settings) to 16 s (3×3×3 k-mesh) on 4 vCPUs (Intel Xeon), summing to 67 s.", "r²SCAN+U+rVV10 single point, 11 runs (spin-polarised, light settings): from 4 s (12 atoms, 48 k-points) to 11 s (24 atoms, 24 k-points) on 16 vCPUs, summing to 73 s.", "r²SCAN+U+rVV10 relaxation, 7 runs (spin-polarised): from 5 s (12 atoms, 3×3×3 k-mesh, 2 steps) to 15 s (12 atoms, 128 k-points, 2 steps) on 16 vCPUs, summing to 77 s.", "r²SCAN+U+rVV10 single point with band energies, 4 runs (24 atoms, spin-polarised): from 6 s (16 k-points, bands at 9 k-points) to 32 s (64 k-points, bands at 27 k-points) on 16 vCPUs, summing to 77 s.", "r²SCAN+U+rVV10+SOC single point with band energies (24 atoms, 16 k-points, bands at 9 k-points): 15 s on 16 vCPUs (AMD EPYC).", "Together these used 70 vCPU-minutes."]}}